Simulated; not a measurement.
{"formula": "NaCaAlF6", "space_group": "P321", "property": "electric field gradients and quadrupole couplings", "method": {"name": "r²SCAN", "program": "dft", "known_error": "In our tests on 74 crystals, 83 quadrupole couplings of various elements lay typically 10% from the measured ones, and within 25% four times in five, though small ones can be far off."}, "notes": ["The gradients are for atoms at rest. Vzz is the tensor's principal value of largest size. A coupling is the size of eQVzz/h, for the isotope's tabulated quadrupole moment Q (Stone, IAEA, INDC(NDS)-0833, 2021). A site's number counts its element's sites in the structure's order.", "The remaining notes are on the crystal's structure and ground state.", "The gap of a halide in r²SCAN is typically 25 to 35% too narrow, by our tests."], "caution": "Some of these results are doubtful; see the notes after them.", "values": {"sites": {"Na": {"Vzz_1e21_V_per_m2": 0.43, "asymmetry": 0.98, "isotope": "23Na", "quadrupole_coupling_size_MHz": 1.09, "highest_NQR_line_MHz": 0.626}, "Ca": {"Vzz_1e21_V_per_m2": -1.0, "asymmetry": 0.14, "isotope": "43Ca", "quadrupole_coupling_size_MHz": 0.983, "highest_NQR_line_MHz": 0.21}, "Al1": {"Vzz_1e21_V_per_m2": 0.3, "asymmetry": 0.0, "Vzz_axis": "along c", "isotope": "27Al", "quadrupole_coupling_size_MHz": 1.06, "highest_NQR_line_MHz": 0.318}, "Al2": {"Vzz_1e21_V_per_m2": -0.1, "asymmetry": 0.0, "Vzz_axis": "along c", "isotope": "27Al", "quadrupole_coupling_size_MHz": 0.356, "highest_NQR_line_MHz": 0.107}, "F1": {"Vzz_1e21_V_per_m2": 5.76, "asymmetry": 0.25}, "F2": {"Vzz_1e21_V_per_m2": 6.6, "asymmetry": 0.3}, "F3": {"Vzz_1e21_V_per_m2": 6.34, "asymmetry": 0.26}}}, "structure": {"cell": {"a": 8.913, "c": 5.055}, "sites": [["Na", "3e", 0.2877, 0, 0], ["Ca", "3f", 0.6284, 0, 0.5], ["Al", "1b", 0, 0, 0.5], ["Al", "2d", "1/3", "2/3", -0.0004], ["F", "6g", 0.0852, 0.8913, 0.2992], ["F", "6g", 0.1428, 0.5542, 0.2076], ["F", "6g", 0.2248, 0.7492, 0.7919]], "relaxed_in": "r²SCAN", "starting_structure": "a measured one from the Crystallography Open Database"}, "ground_state": {"method": "r²SCAN", "program": "dft", "energy_above_hull_meV_per_atom": 0, "magnetic_order": "none"}, "notes_on_the_results": {"notes": ["By Löwdin's projections, Al1's p orbital along the axis of Vzz holds 0.36 electrons, and the two across it 0.38 each on average; Al2's p orbital along the axis of Vzz holds 0.37 electrons, and the two across it 0.38 each on average. These counts move charge from anions to cations, so they compare only between sites with like neighbours, and to about 0.03 electron. In our tests an imbalance of under 0.2 electron followed the gradient poorly.", "Where the asymmetry is near 1, Vzz's sign and axis say little."]}, "run_times": {"this_property": ["r²SCAN single point with electric field gradients (27 atoms, 144 k-points): 10 s on 16 vCPUs (AMD EPYC).", "r²SCAN single point (27 atoms, 144 k-points): 12 s on 16 vCPUs (AMD EPYC).", "Together these used 5.9 vCPU-minutes."]}}